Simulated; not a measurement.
{"formula": "SmEuCuS3", "space_group": "Pnma", "property": "relaxed structure and formation energy", "method": {"name": "r²SCAN", "program": "our DFT code", "known_error": "On compounds of trivalent lanthanides with 4f in the core in our tests, it missed measured volumes by 1.5% and five formation enthalpies by 0.1 eV per atom on average. Its competing phases and elements may have used any of our builds. Put on one zero, their energies agreed within 0.13 meV per atom in nine of ten, but about one magnetic run in fifty ended in another state."}, "notes": ["A learned potential took the relaxation's first steps, and DFT finished it. No distortion of lower symmetry was looked for, except any that an order of spins or orbitals brings, so the crystal may be unstable against one.", "The hull is built from a list of measured and predicted phases of these elements, in the same method. Most of those were relaxed by a learned potential and then loosely by DFT, which in a few left the potential's cell as it was.", "A label such as S1 counts that element's sites, in the structure's order.", "Sm is calculated as trivalent, with its 4f electrons held in the core, so their moment and levels are left out. Its PAW file is pslibrary's, regenerated with an added f projector that was set by agreement with VASP.", "r²SCAN can choose the wrong magnetic order, or give one to a crystal that really has none."], "caution": "Some of these results are doubtful; see the notes after them.", "values": {"formation_energy_eV_per_atom": -1.924, "energy_above_hull_meV_per_atom": 0, "band_gap_eV": 0.13, "gap_is_direct": true, "least_direct_gap_eV": 0.13, "density_g_per_cm3": 5.83, "volume_Å3_per_atom": 21.95, "magnetic_order_without_the_4f_moments_of_Sm": "antiferromagnetic", "kind_of_order_is_decided_in_this_method": false, "net_moment_without_the_4f_moments_of_Sm_μB_per_formula_unit": 0.0, "dimensions_of_bonding": 3, "is_polar": false, "nearest_neighbours_Å": {"Cu–S": 2.32, "Sm–S": 2.76, "Eu–S": 2.97}, "neighbours": {"Sm": "6 S (2 at 2.76, 1 at 2.81 and 3 at 2.82 Å) and 4 Cu (2 at 3.28 and 2 at 3.32 Å) [SmS₆ octahedron, angles 87 to 98°]", "Eu": "7 S at 2.97 to 3.11 Å", "Cu": "4 S (1 at 2.32, 1 at 2.33 and 2 at 2.38 Å) and 4 Sm (2 at 3.28 and 2 at 3.32 Å) [CuS₄ tetrahedron, angles 101 to 112°]", "S1": "1 Cu at 2.33 Å, 2 Sm at 2.82 Å and 3 Eu (2 at 3.02 and 1 at 3.11 Å)", "S2": "2 Cu at 2.38 Å (112° apart), 2 Sm at 2.81 and 2.82 Å and 2 Eu at 2.97 Å", "S3": "1 Cu at 2.32 Å, 2 Sm at 2.76 Å and 2 Eu at 3.03 Å"}, "shortest_distances_of_other_pairs_Å": {"Eu–Cu": 3.5, "Sm–Sm": 3.94, "Eu–Eu": 3.94, "Cu–Cu": 3.94}, "lowest_mixture_of_other_formulas": [{"formula": "Sm3Eu3S8", "space_group": "C2", "share_of_atoms": 0.467, "formation_energy_eV_per_atom": -2.397, "structure_is_from": "the Materials Project"}, {"formula": "SmCuS2", "space_group": "P2_1/c", "share_of_atoms": 0.267, "formation_energy_eV_per_atom": -1.621, "structure_is_from": "the Materials Project"}, {"formula": "Eu2CuS3", "space_group": "Pnma", "share_of_atoms": 0.2, "formation_energy_eV_per_atom": -1.831, "structure_is_by_analogy": true}, {"formula": "Cu", "share_of_atoms": 0.067}], "energy_above_that_mixture_meV_per_atom": -7}, "structure": {"cell": {"a": 10.481, "b": 3.941, "c": 12.754}, "sites": [["Sm", "4c", 0.0206, 0.25, 0.2344], ["Eu", "4c", 0.2889, 0.25, 0.9985], ["Cu", "4c", 0.2295, 0.25, 0.725], ["S", "4c", 0.0491, 0.25, 0.6182], ["S", "4c", 0.263, 0.25, 0.3291], ["S", "4c", 0.3914, 0.25, 0.601]], "relaxed_in": "r²SCAN", "before_relaxation": {"source": "a calculated one from the Materials Project", "space_group": "Pnma", "cell": {"a": 10.531, "b": 3.965, "c": 12.804}, "sites": [["Sm", "4c", 0.017, 0.25, 0.2359], ["Eu", "4c", 0.2846, 0.25, 0.9983], ["Cu", "4c", 0.2336, 0.25, 0.7235], ["S", "4c", 0.0523, 0.25, 0.6157], ["S", "4c", 0.2598, 0.25, 0.3292], ["S", "4c", 0.3979, 0.25, 0.5997]]}}, "notes_on_the_results": {"notes": ["Through its 6 S, Sm shares edges with 2 Sm, 4 Eu and 4 Cu, and corners with 2 Sm (Sm–S–Sm 138°) and 6 Eu. Through its 7 S, Eu shares faces with 2 Eu, edges with 4 Sm, 2 Eu and 3 Cu, and corners with 6 Sm and 3 Cu. Through its 4 S, Cu shares edges with 4 Sm and 3 Eu, and corners with 3 Eu and 2 Cu (Cu–S–Cu 112°).", "The formation energy is relative to rhombohedral Sm, distorted bcc Eu (antiferromagnetic in r²SCAN), fcc Cu and orthorhombic S₈.", "Learned potentials relaxed some other structures of this formula and put them higher, and DFT didn't calculate them, so one may still be lower. The nearest is in space group Cmcm, and is estimated to lie about 10 meV per atom higher.", "The relaxed crystal is itself among the listed phases, one from the Materials Project, and the Materials Project or the COD lists a sample in its space group.", "Holding 4f in the core leaves false steps in formation energy from one lanthanide to the next. The energy above the hull mostly cancels these steps. r²SCAN can make the volume of a compound of divalent Eu 5% too small. A frozen 4f shell overstates the lanthanides' contraction. In our r²SCAN tests against measured cells, insulators' volumes were typically 2% too large with Pr or Nd and 1 to 2% too small with Dy to Tm, against 0.5% too large with Y, La or Lu. Sm's empty 4f level may really lie below the conduction band, and narrow the gap.", "The magnetic order is undecided, since the lowest states are too close to rank with confidence.", "The band gap is direct, at Γ. The valence bands are as high at the zone-boundary point k = (0.5, 0, 0), to within 0.01 eV. r²SCAN puts europium's filled 4f states too high, so the real gap may be much wider than r²SCAN's. Here k is in the reciprocal axes of the conventional cell."]}, "run_times": {"relaxation_and_ground_state": ["The learned potential PET-OMat, first guess at the structure, which DFT may not use (24 atoms): 10 s on 4 vCPUs (AMD EPYC).", "Our DFT code, r²SCAN single point (24 atoms, 20 k-points, spin-polarised): 35 s on 4 vCPUs (AMD EPYC).", "Our DFT code, r²SCAN single point, 14 runs (spin-polarised): from 23 s (24 atoms, 80 k-points, light settings) to 88 s (24 atoms, 180 k-points) on 16 vCPUs (AMD EPYC), summing to 10 min.", "Our DFT code, r²SCAN relaxation (24 atoms, 84 k-points, spin-polarised, 6 steps): 1.7 min on 16 vCPUs (Intel Xeon).", "Our DFT code, r²SCAN single point with band energies, 2 runs (24 atoms, 84 k-points, spin-polarised): 45 s (bands at 15 k-points) and 92 s (bands at 78 k-points) on 16 vCPUs (AMD EPYC).", "Together these used 3.9 vCPU-hours."]}}